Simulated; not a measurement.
{"formula": "C2H5KN3O3PS2", "space_group": "P-1", "property": "surface energy and band edges", "of": {"face": "(0 0 1)", "termination": "H, with HS at 0.78 Å beneath it as cut"}, "method": {"name": "r²SCAN+rVV10 on a slab, with HSE06 for the band edges that are marked so", "program": "dft", "known_error": "In our tests on ten faces, ionisation energies were on average 0.4 eV off in HSE06 and 0.8 in r²SCAN, and up to 1.1 and 1.7 too low (MgO), and seven faces' affinities 0.3 and 0.4 eV off on average, and up to 0.9 and 1.2; the surface energy is untested."}, "notes": ["The band edges are the crystal's own, and leave out the face's states in the gap.", "The slab is bare and stoichiometric. A learned potential (PET-OMat) chose its cut and starting positions, from which r²SCAN+rVV10 relaxed it, with its middle held. A reconstruction may have been missed.", "The remaining notes are on the crystal's structure and ground state.", "The gap in r²SCAN+rVV10 is typically 20 to 30% too narrow, by our tests."], "structure": {"cell": {"a": 6.591, "b": 6.744, "c": 10.273, "alpha": 89.79, "beta": 75.93, "gamma": 81.79}, "sites": [["K", "2i", 0.1599, 0.3774, 0.2155], ["C", "2i", 0.2089, 0.9686, 0.6238], ["C", "2i", 0.3056, 0.2896, 0.53], ["P", "2i", 0.4112, 0.1792, 0.761], ["O", "2i", 0.114, 0.8267, 0.6131], ["O", "2i", 0.2965, 0.4063, 0.4378], ["O", "2i", 0.4178, 0.6853, 0.8929], ["N", "2i", 0.1831, 0.1377, 0.5499], ["N", "2i", 0.3446, 0.9666, 0.7042], ["N", "2i", 0.4332, 0.3008, 0.614], ["H", "2i", 0.078, 0.1402, 0.4902], ["H", "2i", 0.3385, 0.5715, 0.9058], ["H", "2i", 0.3536, 0.8457, 0.7658], ["H", "2i", 0.3883, 0.7512, 0.9817], ["H", "2i", 0.4664, 0.5924, 0.4065], ["S", "2i", 0.1665, 0.3106, 0.9014], ["S", "2i", 0.3103, 0.8688, 0.1988]], "relaxed_in": "r²SCAN+rVV10", "starting_structure": "a calculated one from the Materials Project", "slab": {"atoms": 102, "thickness_A": 29.9, "surface_cell": {"a": 6.59, "b": 6.74, "gamma": 81.8}}}, "values": {"surface_energy_J_per_m2": 0.22, "ionisation_energy_eV": 5.77, "electron_affinity_eV": 1.9, "ionisation_energy_hse06_eV": 6.23, "electron_affinity_hse06_eV": 1.53, "gap_at_face_eV": 3.69, "filled_surface_states_above_valence_top_eV": 0.17, "tensile_surface_stress_averaged_over_directions_N_per_m": 0.2, "outer_atoms_move_out_from_slab_middle_A": {"H": 0.0}}, "ground_state": {"method": "r²SCAN+rVV10", "program": "dft", "energy_above_hull_meV_per_atom": 96, "magnetic_order": "none"}, "notes_on_the_results": {"notes": ["The cut breaks 4.5 K–S (3.25 Å) bonds per nm², besides 4.5 H···S (2.28 Å) hydrogen bonds, for the two new faces together."]}, "run_times": {"this_property": ["The learned potential PET-OMat, first guess at the structure, which DFT may not use (34 atoms): 20 s on 4 vCPUs (AMD EPYC).", "The learned potential PET-OMat, screening and relaxations of candidate slabs, 4 runs: from 2.5 min (at most 128 atoms, 1 face) to 13 min (at most 128 atoms, 13 faces) on 16 vCPUs (AMD EPYC), summing to 26 min.", "r²SCAN+rVV10 relaxation in a fixed cell, 6 runs (cell with vacuum): from 30 s (102 atoms, 9 k-points, 3 steps) to 81 s (170 atoms, 4 k-points, 7 steps) on 16 vCPUs (AMD EPYC), summing to 5.0 min.", "r²SCAN+rVV10 single point, 12 runs: from 8 s (34 atoms, 24 k-points) to 65 s (170 atoms, 4 k-points, cell with vacuum) on 16 vCPUs, summing to 4.6 min.", "r²SCAN+rVV10 single point with band energies, 5 runs: from 6 s (34 atoms, 12 k-points, bands at 1 k-point) to 1.7 min (170 atoms, 4 k-points, bands at 14 k-points, cell with vacuum) on 16 vCPUs, summing to 3.8 min.", "HSE06 single point with band energies (34 atoms, 12 k-points, bands at 3 k-points): 18 s on 16 vCPUs (AMD EPYC).", "HSE06 single point, 3 runs (4 k-points, cell with vacuum): from 47 s (68 atoms) to 1.7 min (102 atoms) on 16 vCPUs (AMD EPYC), summing to 3.4 min.", "Together these used 11 vCPU-hours.", "These runs were for 3 cuts of its faces together."]}}